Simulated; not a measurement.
{"formula": "CuMgScS3", "space_group": "P2_1/m", "property": "orbital make-up of the electronic states", "method": {"name": "r²SCAN, with Löwdin's projections of the states", "program": "our DFT code", "known_error": "In our tests on 61 crystals, our DFT code and VASP agreed within 0.05 eV on a centre and 1 point on a share nine times in ten, but another choice of orbitals often changes a share by 10 to 60% of itself, and typically moves a centre by 0.1 eV, or by 0.3 for an early metal's d and 0.7 for a metal's p."}, "notes": ["Our DFT code projects the states on free atoms' orbitals, made orthogonal by Löwdin's method, and our own script averages over energy, so counts and shares are approximate.", "A shell's centre is the mean energy of the middle 80% of its filled states, over all its element's atoms, and its marks are the means around their 10% and 90% points. Its count includes its share of the bonds, so a formally empty shell has one too.", "Energies are from the valence-band top, and states are counted down to −12 eV, or −17 for Sc 3d and S 3p. A shell may have gaps between its marks, so its centre is a mean and needn't be a level. Weight in a distant band can pull a mark far out, and the centre too.", "The shares of the highest filled and the lowest empty state are means over any states that are degenerate with them. Those within 0.3 eV can differ, since a flatter band nearby can outweigh that state.", "The rest of the states lies in shells that aren't named, such as most elements' outer s, or in no orbital, as between the atoms. Most metals' empty p shells aren't projected on, so their neighbours' counts and shares take in part of that weight.", "The d shell of Sc is wide enough to take in part of the neighbours' states, so its weight in the filled states can be too high.", "The remaining notes are on the crystal's structure and ground state.", "r²SCAN puts Cu's and Ag's filled d levels too high, so such a compound's gap is typically 0.6 to 1.1 eV too narrow, and can close."], "structure": {"cell": {"a": 7.115, "b": 3.599, "c": 8.578, "beta": 102.02}, "sites": [["Cu", "2e", 0.0931, 0.25, 0.0827], ["Mg", "2e", 0.2163, 0.25, 0.7737], ["Sc", "2e", 0.6811, 0.25, 0.6718], ["S", "2e", 0.0686, 0.25, 0.3416], ["S", "2e", 0.5879, 0.25, 0.3533], ["S", "2e", 0.7326, 0.25, 0.9809]], "relaxed_in": "r²SCAN", "starting_structure": "a calculated one from the Open Quantum Materials Database"}, "values": {"filled_shells": {"Cu 3d": {"electrons_per_atom": 9.7, "centre_eV": -2.64, "lower_mark_eV": -4.4, "upper_mark_eV": -1.1}, "Sc 3d": {"electrons_per_atom": 1.7, "centre_eV": null, "lower_mark_eV": null, "upper_mark_eV": -1.4}, "S 3p": {"electrons_per_atom": 5.0, "centre_eV": -3.6, "lower_mark_eV": -5.6, "upper_mark_eV": -1.3}}, "shares_within_0.3_eV_of_the_valence_band_top_percent": {"S 3p": 53, "Cu 3d": 41, "Sc 3d": 3, "the rest": 2}, "shares_within_0.3_eV_of_the_conduction_band_bottom_percent": {"Sc 3d": 81, "S 3p": 8, "Cu 3d": 1, "the rest": 10}, "shares_of_the_highest_filled_state_percent": {"S 3p": 56, "Cu 3d": 40, "Sc 3d": 3, "the rest": 1}, "shares_of_the_lowest_empty_state_percent": {"Sc 3d": 82, "S 3p": 6, "Cu 3d": 1, "the rest": 11}}, "ground_state": {"method": "r²SCAN", "program": "our DFT code", "energy_above_hull_meV_per_atom": 109, "magnetic_order": "none"}, "notes_on_the_results": {"notes": ["Part of Sc 3d lies far down, among the s bands, which pull its lower mark down to −10.2 eV, and can pull its centre too, which comes out at −3.72 eV, so neither is given as a value."]}, "run_times": {"this_property": ["Our DFT code, r²SCAN single point with density of states (12 atoms, 160 k-points, 896-point k-mesh for the density of states): 23 s on 16 vCPUs (AMD EPYC)."]}}